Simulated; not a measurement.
{"formula": "SrAu2In5", "space_group": "Immm", "property": "Mössbauer parameters", "of": {"nucleus": "197Au"}, "method": {"name": "r²SCAN", "program": "dft", "known_error": "Those of linear gold(I) were 11 to 38% too small, and those of square-planar gold(III) up to 1.9 mm/s off, most of all where the measured one is near zero."}, "notes": ["Spin–orbit coupling is left out, which can move the gradients at and beside Au and In. In our tests it moved some heavy elements' by next to nothing, and Bi's in Bi₂Se₃ by over half.", "The line was fitted to shifts from −1.47 to +2.45 mm/s, so one outside that range may be further off."], "structure": {"cell": {"a": 4.44, "b": 8.255, "c": 10.828}, "sites": [["Sr", "2a", 0, 0, 0], ["Au", "4j", 0.5, 0, 0.2394], ["In", "2d", 0.5, 0, 0.5], ["In", "8l", 0, 0.1912, 0.3528]], "relaxed_in": "r²SCAN", "starting_structure": "a calculated one from the Open Quantum Materials Database"}, "values": {"sites": {"Au": {"isomer_shift_mm_per_s": null, "quadrupole_splitting_mm_per_s": -0.89, "Vzz_1e21_V_per_m2": -7.78, "asymmetry": 0.73, "Vzz_axis": "along b"}}}, "ground_state": {"method": "r²SCAN", "program": "dft", "energy_above_hull_meV_per_atom": 43, "magnetic_order": "none"}, "notes_on_the_results": {"notes": ["The parameters are for atoms at rest. Velocities are for the γ ray of 77.3 keV. The splitting has the sign of eQVzz, for the ground level's tabulated quadrupole moment Q of +547 mb (Stone, IAEA, INDC(NDS)-0833, 2021).", "At Au the isomer shift comes out as +3.58 mm/s.", "By Löwdin's projections in the DFT code, Au's d orbitals hold 9.63 electrons, and dxy + dx²−y² − (dxz + dyz)/2 − dz² is +0.02, with z along the axis of Vzz. These counts move charge from anions to cations, so they compare only between sites with like neighbours, and to about 0.03 electron. A positive imbalance makes Vzz more positive, but uneven p orbitals, which aren't counted, often outweigh it.", "The isomer shift is against a source in Pt, from the density at the nucleus by a straight line that is fitted to the measured shifts of 12 sites. It misses those by nearly a fifth of their range, so the shift isn't given as a value."]}, "run_times": {"this_property": ["r²SCAN single point with electric field gradients (8 atoms, 2,160 k-points): 2.2 min on 4 vCPUs (Intel Xeon).", "r²SCAN single point with electric field gradients on a coarser k-mesh as a check (8 atoms, 1,080 k-points): 87 s on 4 vCPUs (Intel Xeon).", "r²SCAN single point (8 atoms, 540 k-points): 55 s on 4 vCPUs (Intel Xeon).", "Together these used 18 vCPU-minutes."]}}